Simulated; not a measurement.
{"fragment": "Cu(dmap)2", "formula": "CuC10H24N2O2", "covered_by": "CH3*, 7 in the cell, or 3.8 a nm²", "abbreviations": {"dmap": "1-dimethylamino-2-propoxide, C5H12NO"}, "face": "θ-CuAl₂(001)", "about": "Part of a network of reactions for the thermal atomic layer deposition of CuAl2 on itself. The slab was cut from the crystal at rev-vdW-DF2's lattice (a = 6.044, c = 4.870 Å), and is 7.1 Å thick, with its lowest 55% of atoms held and Al outermost. In rev-vdW-DF2 it had the lowest surface energy of 29 endings of 9 low-index faces that aren't polar, each in its smallest cell, at chemical potentials midway between those of the film's equilibria with its two neighbouring solids. In rev-vdW-DF2's tests of this slab with Cl, CO and an adatom, a finer k-mesh than the energies' moved an energy of adsorption by up to 0.07 eV (5.8%), a wider cell (where the site was the same) by 0.02 eV (1.8%), and more held layers by 0.10 eV (8.0%), where the percentages are of those energies' mean size. The film is taken to be this form of the crystal, though it may grow in another, or be amorphous.", "method": "Plane-wave PAW DFT in our DFT code. rev-vdW-DF2 made the structures and vibrations, from starts that learned potentials proposed, and r²SCAN+rVV10, optB88-vdW and RPBE are single points on those structures. optB88-vdW is close kin to rev-vdW-DF2, so their agreement shows little. RPBE has no dispersion, so it binds large fragments too weakly, to the slab and to each other. A star marks what is adsorbed. Energies are electronic, with no zero-point energy unless they say so. PET-MAD ran with D3 dispersion. The slab is Al80Cu30, with its lowest 60 atoms held, in a cell of 1.83 nm² by 25 Å, with a dipole correction. Its k-mesh is 2×2 shifted for structures and 3×3 for energies, which are extrapolated from a Gaussian smearing of 0.2 eV. Each energy had a search for lower electronic states. rev-vdW-DF2's also tested for a magnet, and the other methods have spin only where it found one. In a bond or a structure the slab's atoms are marked (s) and the layer's (l), and z is from the slab's highest atom under the layer alone. Atoms count as bonded within 1.22 times the sum of their covalent radii plus 0.1 Å, and hollows of different stacking aren't told apart. Wavenumbers are with the slab held still, so by the reduced mass the stretch of a bond to one of its atoms is too low, by up to about half where that atom is much the lighter. The layer is held still too, so the stretch of a heavy atom's bond to one of its light atoms can be several times too low. The layer's copies are spectators, and whatever the equation names is added to them. Every structure has that same count, which stay whole on the slab but are arranged anew, and its energy is taken against the layer alone, as its own search arranged it, which needn't be the lowest way. What is added can squeeze the spectators into the rest of a small cell, which can cost more than on a wide face at this coverage. Only a metal atom that is added, bare or in a complex, may bond to spectators, and not if one of its ligands is their like. Any other bond to one counts as another species, and so as another step. Whether such a layer would form, or last at a process's temperature, isn't tested here.", "the_layer_alone_in_rev-vdW-DF2": {"copies_by_their_bonds": {"C to 1 Al": 7}, "it_rebuilds_the_face": "It moves atoms of the slab by up to about 0.9 Å."}, "known_errors": ["Against 9 binding energies of H, O and small molecules on Ru, Rh and Ir, derived from measurements, the mean absolute error was 0.33 eV (29% of the mean size) in rev-vdW-DF2, 0.49 (43%) in r²SCAN+rVV10, 0.33 (29%) in optB88-vdW and 0.29 (25%) in RPBE. In rev-vdW-DF2, all of them were too strong. RPBE's error is mostly that of NH₃ and two alkanes, which it binds too weakly or not at all. In rev-vdW-DF2, 7 differences between them of over 0.2 eV (0.61 on average) were 25% off, and 100% had the right sign. So rev-vdW-DF2 missed our pass mark (0.2 eV and 25%, with differences under 50% off and 85% right in sign). Trends between faces are barely tested. No measured case had a halogen, a precursor or a large ligand, or was on Mo or a compound.", "In all 26 whole reactions that were checked against tabulated enthalpies (of metal halides, carbonyls and RuO₄), all four methods put the way from the gaseous precursor to the film too far uphill, by a mean 1.6 to 1.9 eV a molecule (47% to 57% of the mean size). Their spread doesn't show this error, and how it's shared among the steps is unknown.", "That check is of clean faces. Among spectators only two values were checked, water's binding among O on Ru and CO's barrier to burning among O on Rh (with 0.44 of a layer, against the measured 0.5), and the mean absolute error was 0.18 eV (20% of the mean size) in rev-vdW-DF2, 0.33 (37%) in r²SCAN+rVV10, 0.18 (21%) in optB88-vdW and 0.27 (30%) in RPBE. These are too few for a pass.", "A lower arrangement may exist. A fragment that is no step's reactant has seldom had such a start.", "Of 161 random states and tops on covered faces, a search twice as long from another seed found one lower by over 0.1 eV for 29 (18%), by 1.12 eV at most, and only a higher one for 25. It found one for 1 of the 2 that had none.", "In 14 random cases with no spin in the narrower cells, VASP's r²SCAN+rVV10 gave the saddles' heights over their two ends within 0.008 eV of this program's on average (1.0% of their mean size), and 0.04 eV at worst."], "search": "The learned potential PET-MAD relaxed 56 starts, and then 32 changes to the lowest. The starts brought the free molecule down onto the layer or into a hole in it, or took its poses from the clean face, so a lower form may lie behind a barrier. One more had DFT's state on the clean face, held while the spectators settled. Some were set aside, as it broke up (4 starts). Another learned potential relaxed the lowest again. DFT relaxed 5 of the proposed structures.", "reaction": "Cu(dmap)2(g) → Cu(dmap)2*", "its_energy_eV": {"covered": {"rev-vdW-DF2": -4.56, "r²SCAN+rVV10": -4.89, "optB88-vdW": -4.85, "RPBE": -1.49, "range": "3.40 eV, 86% of their mean size (0.33 eV without RPBE)", "signs": "agree"}, "clean": {"rev-vdW-DF2": -4.84, "r²SCAN+rVV10": -5.05, "optB88-vdW": -5.02, "RPBE": -2.65}}, "rise_from_the_clean_face_eV": {"rev-vdW-DF2": 0.28, "r²SCAN+rVV10": 0.17, "optB88-vdW": 0.17, "RPBE": 1.16, "range": "0.99 eV, 222% of their mean size (0.11 eV without RPBE)", "signs": "agree"}, "entrance": "PET-MAD pressed the molecule through the layer onto the slab and lifted it off in several ways, and DFT relaxed only the highest point of the lowest one or two, with the height of its centre held and springs that keep its bonds from stretching far, which can raise it. A point whose layer then moved by over 0.8 Å is passed over, so the easiest way in may be lower. It lay 3.3 Å from the slab, and at -0.35 eV against the free molecule in rev-vdW-DF2. So no clear barrier over the gas was seen, but the potential may hide one further in. The layer moved by up to 0.3 Å in that relaxation, so a point further in may lie higher.", "in_rev-vdW-DF2": {"bonded": "Cu to 3 Al; O to 1 Al; N to 1 Al; O to 2 Al", "bonded_on_the_clean_face": "Cu to 4 Al and 1 Cu; O to 1 Al; N to 1 Al; O to 2 Al", "bonds_to_the_slab_Å": {"Cu1–Al(s)": [2.38, 2.48, 2.53], "O8–Al(s)": [1.81], "N12–Al(s)": [2.27], "O27–Al(s)": [1.93, 1.93]}, "own_bonds_Å": {"C2–C6": 1.52, "Cu1–O8": 2.19, "C6–O8": 1.42, "C6–C9": 1.54, "C9–N12": 1.49, "N12–C13": 1.48, "N12–C17": 1.48, "C21–C25": 1.52, "C25–O27": 1.46, "C25–C28": 1.53, "Cu1–N31": 2.06, "C28–N31": 1.49, "N31–C32": 1.48, "N31–C36": 1.48}, "bader_charge_e": -2.34, "bader_charges_e": {"Cu1": -0.54, "C2": 0.02, "C6": 0.53, "O8": -1.32, "C9": 0.28, "N12": -1.08, "C13": 0.29, "C17": 0.27, "C21": 0.01, "C25": 0.45, "O27": -1.45, "C28": 0.3, "N31": -0.94, "C32": 0.28, "C36": 0.3}, "work_function_eV": {"the_layer_alone": 4.44, "with_it": 3.1}, "to_the_nearest_spectators_Å": ["H16–H(l) 2.18", "H23–H(l) 2.26", "H7–H(l) 2.32"], "structure_Å": "Cu1 0.00 0.00 1.30; C2 -3.05 -1.02 3.81; H3 -2.22 -0.68 4.44; H4 -3.98 -0.94 4.40; H5 -2.90 -2.07 3.55; C6 -3.17 -0.19 2.53; H7 -4.12 -0.49 2.02; O8 -2.11 -0.48 1.64; C9 -3.24 1.31 2.84; H10 -3.40 1.48 3.92; H11 -2.26 1.76 2.57; N12 -4.28 2.09 2.11; C13 -4.16 3.50 2.57; H14 -4.31 3.56 3.66; H15 -4.93 4.11 2.07; H16 -3.18 3.89 2.31; C17 -5.62 1.61 2.51; H18 -5.78 0.57 2.18; H19 -6.39 2.24 2.05; H20 -5.73 1.66 3.61; C21 1.71 4.56 2.60; H22 2.37 4.57 3.48; H23 0.72 4.93 2.89; H24 2.14 5.27 1.87; C25 1.62 3.16 2.01; H26 2.64 2.80 1.78; O27 0.87 3.23 0.76; C28 0.95 2.26 3.05; H29 -0.11 2.53 3.12; H30 1.42 2.51 4.02; N31 1.04 0.78 2.89; C32 2.46 0.34 2.78; H33 2.49 -0.75 2.80; H34 3.05 0.74 3.62; H35 2.89 0.68 1.82; C36 0.47 0.17 4.10; H37 1.07 0.42 4.99; H38 -0.55 0.55 4.25; H39 0.43 -0.92 3.98; Al(s) 0.40 1.77 -0.40; Al(s) -2.03 -0.42 -0.17; Al(s) 0.73 -1.31 -0.54; Al(s) -4.11 1.95 -0.15; Al(s) 1.27 4.57 -0.56; H(l) -2.19 5.83 2.31; H(l) -0.26 6.89 2.32; H(l) -4.57 -2.76 1.98"}, "doubts": ["Some of these results are doubtful; see the notes after them."], "notes_on_the_results": {"doubts": ["Cu(dmap)2*, with the layer, moves an atom of the slab by about 0.87 Å, so it doesn't simply lie on the face as that was cut.", "Cu(dmap)2* has a pose 0.26 eV lower in rev-vdW-DF2 that counts as broken, though its Cu–O distance is only 2.52 Å, so its energy depends on where a bond is taken to end.", "In rev-vdW-DF2 1 of 5 starts of Cu(dmap)2* didn't stay as they were. The lowest of those became Cu(dmap)* + dmap*, 0.26 eV below the given state, which may be short-lived.", "Cu(dmap)2* on the clean face is 0.27 eV higher in rev-vdW-DF2 in the lowest pose found with no bond past the usual limit."]}, "run_times": ["a search for a fragment's layers with the learned potential PET-MAD (210 atoms): 7,570 s on 16 vCPUs (AMD EPYC).", "anneals by molecular dynamics, and relaxations with a learned potential, and not DFT (138 atoms): 51 s on one shared H100.", "relaxations with a learned potential, and not DFT, 2 runs (138 to 177 atoms): 1 to 3 s each on one shared H100.", "rev-vdW-DF2 relaxation of a slab in our DFT code, 10 runs (138 to 177 atoms): 138 to 479 s each on 16 vCPUs (AMD EPYC).", "rev-vdW-DF2 single point on a slab in our DFT code, with a search for lower electronic states, 7 runs (138 to 177 atoms): 48 to 390 s each on 16 vCPUs (AMD EPYC).", "a search for a fragment's poses with the learned potential PET-MAD (149 atoms): 1,717 s on 16 vCPUs (AMD EPYC).", "a search for a fragment's poses among spectators with the learned potential PET-MAD, 2 runs (177 atoms): 2,046 to 2,204 s each on 16 vCPUs (AMD EPYC).", "a search for spectators' places around a held fragment with the learned potential PET-MAD (177 atoms): 681 s on 16 vCPUs (AMD EPYC).", "r²SCAN+rVV10 single point on a slab in our DFT code, with a search for lower electronic states, 3 runs (138 to 177 atoms): 249 to 339 s each on 16 vCPUs (AMD EPYC).", "optB88-vdW single point on a slab in our DFT code, with a search for lower electronic states, 3 runs (138 to 177 atoms): 92 to 135 s each on 16 vCPUs (AMD EPYC).", "RPBE single point on a slab in our DFT code, with a search for lower electronic states, 3 runs (138 to 177 atoms): 94 to 144 s each on 16 vCPUs (AMD EPYC).", "rev-vdW-DF2 force constants of an adsorbate by finite differences in our DFT code, 7 runs (177 atoms): 945 to 1,348 s each on 16 vCPUs (AMD EPYC).", "rev-vdW-DF2 relaxation with a molecule's height held in our DFT code, with the learned potential PET-MAD choosing the steps, 2 runs (177 atoms): 880 to 1,322 s each on 16 vCPUs (AMD EPYC).", "rev-vdW-DF2 single point on a slab in our DFT code, with a search for lower electronic states (177 atoms): 547 s on 32 vCPUs (Intel Xeon).", "r²SCAN+rVV10 single point on a slab in our DFT code, with a search for lower electronic states (177 atoms): 272 s on 32 vCPUs (AMD EPYC).", "optB88-vdW single point on a slab in our DFT code, with a search for lower electronic states (177 atoms): 358 s on 32 vCPUs (Intel Xeon).", "RPBE single point on a slab in our DFT code, with a search for lower electronic states (177 atoms): 208 s on 32 vCPUs (AMD EPYC)."]}